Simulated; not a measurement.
{"formula": "CaAgZn4", "space_group": "F-43m", "property": "relaxed structure and formation energy", "method": {"name": "r²SCAN", "program": "dft", "known_error": "On alloys and other crystals with few anions or none in our tests, it missed measured formation enthalpies by 0.05 eV per atom and volumes by 1.5% on average. Its competing phases and elements may have used any of our builds. Put on one zero, their energies agreed within 0.13 meV per atom in nine of ten, but about one magnetic run in fifty ended in another state."}, "notes": ["A learned potential took the relaxation's first steps, and DFT finished it. No distortion of lower symmetry was looked for, except any that an order of spins or orbitals brings, so the crystal may be unstable against one.", "The hull is built from a list of measured and predicted phases of these elements, in the same method. Most of those were relaxed by a learned potential and then loosely by DFT, which in a few left the potential's cell as it was.", "In our tests the cohesive energies of 22 transition metals missed by 0.4 eV per atom on average, and a compound carries its elements' errors in proportion.", "The states at the Fermi level are averaged over about 0.1 eV.", "The formation energy is relative to fcc Ca, fcc Ag and hcp Zn.", "Our list of phases has no other structure of this formula, so none was compared."], "values": {"formation_energy_eV_per_atom": -0.184, "energy_above_hull_meV_per_atom": 69, "cohesive_energy_eV_per_atom": 1.99, "band_gap_eV": 0.0, "states_at_fermi_level_per_eV_per_atom": 0.43, "unenhanced_sommerfeld_coefficient_mJ_per_K2_per_mol_of_atoms": 1.01, "density_g_per_cm3": 6.67, "volume_Å3_per_atom": 17.0, "magnetic_order": "none", "dimensions_of_bonding": 3, "is_polar": false, "nearest_neighbours_Å": {"Zn–Zn": 2.61, "Ag–Zn": 3.07, "Ca–Zn": 3.08}, "neighbours": {"Ca": "12 Zn at 3.08 Å and 4 Ag at 3.21 Å", "Ag": "12 Zn at 3.07 Å and 4 Ca at 3.21 Å", "Zn": "6 Zn (3 at 2.61 and 3 at 2.64 Å), 3 Ag at 3.07 Å and 3 Ca at 3.08 Å [icosahedron]"}, "lowest_mixture_of_other_formulas": [{"formula": "CaAgZn5", "space_group": "Pnma", "share_of_atoms": 0.778, "formation_energy_eV_per_atom": -0.245, "structure_is_by_analogy": true}, {"formula": "CaZn5", "space_group": "P6/mmm", "share_of_atoms": 0.111, "formation_energy_eV_per_atom": -0.263, "structure_is_from": "the Materials Project"}, {"formula": "Ca2Ag3Zn", "space_group": "Cm", "share_of_atoms": 0.111, "formation_energy_eV_per_atom": -0.294, "structure_is_from": "OQMD"}], "energy_above_that_mixture_meV_per_atom": 69}, "structure": {"cell": {"a": 7.417}, "sites": [["Ca", "4a", 0, 0, 0], ["Ag", "4c", 0.25, 0.25, 0.25], ["Zn", "16e", 0.6242, 0.6242, 0.6242]], "relaxed_in": "r²SCAN", "before_relaxation": {"source": "a calculated one from the Alexandria database", "space_group": "F-43m", "cell": {"a": 7.522}, "sites": [["Ca", "4a", 0, 0, 0], ["Ag", "4c", 0.25, 0.25, 0.25], ["Zn", "16e", 0.6244, 0.6244, 0.6244]]}}, "notes_on_the_results": {"notes": ["No lower state came from starting with parallel spins."]}, "run_times": {"relaxation_and_ground_state": ["The learned potential PET-MAD, first guess at the structure, which DFT may not use (6 atoms): 12 s on 4 vCPUs (AMD EPYC).", "r²SCAN single point, 5 runs (6 atoms): from 6 s (7×7×7 k-mesh, light settings) to 10 s (1,024 k-points) on 4 vCPUs (AMD EPYC), summing to 44 s.", "r²SCAN relaxation (6 atoms, 7×7×7 k-mesh, 4 steps): 10 s on 4 vCPUs (AMD EPYC).", "r²SCAN single point with band energies (6 atoms, 432 k-points, bands at 83 k-points): 10 s on 4 vCPUs (AMD EPYC).", "Together these used 5.1 vCPU-minutes."]}}